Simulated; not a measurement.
{"series": "CH3C(C)(CH2)NH2*, on the clean faces of conductors", "what_changes": "the face", "about": "These values are gathered from the members' own records, and the series may have further members that aren't given here. A pair of members is compared in the methods that have both. The methods disagree on it if two put it in opposite orders, each by more than any stated margin, and it's otherwise too close to tell if one is within that margin. Signs are counted likewise. A percentage is null where the mean size is within the margin. Agreement between methods doesn't show that they're right.", "quantities": [{"quantity": "the energy of 4 CH4(g) + NH3(g) → CH3C(C)(CH2)NH2* + 6 H2(g), in eV", "methods_and_checks": ["Plane-wave PAW DFT. rev-vdW-DF2 made the structures and vibrations, from starts that learned potentials proposed, and r²SCAN+rVV10, optB88-vdW and RPBE are single points on those structures. optB88-vdW is close kin to rev-vdW-DF2, so their agreement shows little, and RPBE has no dispersion, so it binds large fragments too weakly. A star marks what is adsorbed. Each fragment is alone in its cell on a clean face, where a film that grows is crowded and rough. Energies are electronic, with no zero-point energy unless they say so. Against 9 binding energies of H, O and small molecules on Ru, Rh and Ir, derived from measurements, the mean absolute error was 0.33 eV (29% of the mean size) in rev-vdW-DF2, 0.49 (43%) in r²SCAN+rVV10, 0.33 (29%) in optB88-vdW and 0.29 (25%) in RPBE. In rev-vdW-DF2, all of them were too strong. RPBE's error is mostly that of NH₃ and two alkanes, which it binds too weakly or not at all. In rev-vdW-DF2, 7 differences between them of over 0.2 eV (0.61 on average) were 25% off, and 100% had the right sign. So rev-vdW-DF2 missed our pass mark (0.2 eV and 25%, with differences under 50% off and 85% right in sign). Trends between faces are barely tested. No measured case had a halogen, a precursor or a large ligand, or was on Mo or a compound."], "members": [{"member": "Co(0001)", "rev-vdW-DF2": 3.52, "r²SCAN+rVV10": 4.3, "optB88-vdW": 3.63, "RPBE": 5.69}, {"member": "Pt(111)", "rev-vdW-DF2": 3.17, "r²SCAN+rVV10": 3.32, "optB88-vdW": 3.28, "RPBE": 5.21}, {"member": "β-Mo₂N(001)", "rev-vdW-DF2": 2.09, "r²SCAN+rVV10": 2.51, "optB88-vdW": 2.14, "RPBE": 4.12}], "agreement": {"margin": 0.05, "all methods but RPBE": {"on_each_member's_sign": {"agree": 3, "disagree": 0}, "on_each_pair's_order": {"agree": 3, "disagree": 0}}, "all methods": {"on_each_member's_sign": {"agree": 3, "disagree": 0}, "on_each_pair's_order": {"agree": 3, "disagree": 0}}, "r²SCAN+rVV10 against rev-vdW-DF2": {"on_each_member's_sign": {"agree": 3, "disagree": 0}, "on_each_pair's_order": {"agree": 3, "disagree": 0}, "mean_difference": 0.45, "mean_absolute_difference_as_percent_of_the_mean_size": 15.4, "mean_absolute_difference_in_changes_between_members_as_percent_of_their_mean_size": 44.1}, "optB88-vdW against rev-vdW-DF2": {"on_each_member's_sign": {"agree": 3, "disagree": 0}, "on_each_pair's_order": {"agree": 3, "disagree": 0}, "mean_difference": 0.09, "mean_absolute_difference_as_percent_of_the_mean_size": 3.1, "mean_absolute_difference_in_changes_between_members_as_percent_of_their_mean_size": 4.2}, "RPBE against rev-vdW-DF2": {"on_each_member's_sign": {"agree": 3, "disagree": 0}, "on_each_pair's_order": {"agree": 3, "disagree": 0}, "mean_difference": 2.08, "mean_absolute_difference_as_percent_of_the_mean_size": 71.1, "mean_absolute_difference_in_changes_between_members_as_percent_of_their_mean_size": 9.8}}}]}